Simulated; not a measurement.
{"formula": "La2RuGe2", "space_group": "C2/m", "property": "Mössbauer parameters", "of": {"nucleus": "99Ru"}, "method": {"name": "r²SCAN", "program": "dft", "known_error": "In our tests its isomer shifts missed 11 measured ones by 0.06 mm/s on average, of a range of 1.9."}, "notes": ["The parameters are for atoms at rest. Velocities are for the γ ray of 89.4 keV. The coupling is eQVzz, for the excited level's tabulated quadrupole moment Q of +231 mb (Stone, IAEA, INDC(NDS)-0833, 2021).", "The hyperfine field rests on the calculated magnetic order, leaves out its orbital and dipolar parts, which can be as large, and isn't given as a value. In our tests on two oxides, with parallel spins, it was 0.9 and 2.9 times the measured one.", "The isomer shift is against Ru metal, from the density at the nucleus by a straight line that is fitted to the measured shifts of 11 sites. Four of those are complex ions, which we calculated in salts of our own choice. We haven't compared this nucleus's calculated couplings with measured ones.", "The gradients are those of the magnetic state, whose order, uneven filling of the orbitals or slight distortion can give a site a gradient or an asymmetry that the structure's symmetry forbids.", "The remaining notes are on the crystal's structure and ground state.", "r²SCAN can give a metal moments that are too large, or that the real one lacks, and can choose the wrong order."], "caution": "The crystal's structure or ground state is in some doubt; see the notes after the results.", "structure": {"cell": {"a": 11.57, "b": 4.388, "c": 10.857, "beta": 120.26}, "sites": [["La", "4i", 0.0012, 0, 0.1706], ["La", "4i", 0.1836, 0, 0.6005], ["Ru", "4i", 0.2791, 0, 0.1196], ["Ge", "4i", 0.3314, 0, 0.9249], ["Ge", "4i", 0.5042, 0, 0.6333]], "relaxed_in": "r²SCAN", "starting_structure": "a calculated one, made by putting other elements into a structure from the Materials Project or the Crystallography Open Database and relaxing it with the learned potential PET-OMat"}, "values": {"sites": {"Ru": {"isomer_shift_mm_per_s": -0.43, "quadrupole_coupling_mm_per_s": -0.26, "Vzz_1e21_V_per_m2": -3.31, "asymmetry": 0.31, "Vzz_axis": "at 64° to its shortest bond (to Ge)", "contact_hyperfine_field_T": null}}}, "ground_state": {"method": "r²SCAN", "program": "dft", "energy_above_hull_meV_per_atom": 61, "magnetic_order": "ferromagnetic", "kind_of_order_is_decided_in_this_method": false}, "notes_on_the_results": {"notes": ["At Ru the calculation gives a contact hyperfine field of −0.1 T, counted as positive along the crystal's net spin moment.", "By Löwdin's projections, Ru's d orbitals hold 7.43 electrons, and dxy + dx²−y² − (dxz + dyz)/2 − dz² is −0.15, with z along the axis of Vzz. These counts move charge from anions to cations, so they compare only between sites with like neighbours, and to about 0.03 electron. A positive imbalance makes Vzz more positive, but uneven p orbitals, which aren't counted, often outweigh it.", "The remaining notes are on the crystal's structure and ground state.", "The magnetic order is undecided, since a rougher run with opposed spins, which are slight within the atomic spheres, ended near or below parallel spins and wasn't followed up."]}, "run_times": {"this_property": ["r²SCAN single point with electric field gradients, 2 runs (10 atoms, spin-polarised): 1.7 min (882 k-points) and 3.4 min (1,760 k-points) on 16 vCPUs (AMD EPYC).", "r²SCAN single point (10 atoms, 432 k-points, spin-polarised): 70 s on 16 vCPUs (AMD EPYC).", "Together these used 99 vCPU-minutes."]}}